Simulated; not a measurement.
{"formula": "Cs2NaAl3F12", "space_group": "R-3m", "property": "surface energy and band edges", "of": {"face": "(0 1 -1 2)", "terminations": ["half a plane of F, with Cs at 0.11 Å beneath it as cut", "half a plane of F, with F at 0.27 Å beneath it as cut"]}, "method": {"name": "r²SCAN on a slab, with HSE06 for the band edges that are marked so", "program": "dft", "known_error": "In our tests on ten faces, ionisation energies were on average 0.4 eV off in HSE06 and 0.8 in r²SCAN, and up to 1.1 and 1.7 too low (MgO), and seven faces' affinities 0.3 and 0.4 eV off on average, and up to 0.9 and 1.2; the surface energy is untested."}, "notes": ["The band edges are the crystal's own, and leave out the face's states in the gap, which either side may hold.", "The cut leaves half of one plane on each side, and a face that ends in a whole plane can have very different values.", "The cut breaks 25.3 Cs–F (3.03 to 3.55 Å), 3.9 Al–F (1.83 Å) and 3.9 Na–F (2.28 Å) bonds per nm², for the two new faces together.", "The slab's two sides differ, so its energy and stress are their means, and any pair of numbers is in the order of the terminations.", "The slab is bare and stoichiometric. A learned potential (PET-OMat) chose its cut and starting positions, from which r²SCAN relaxed it, with its middle held. A reconstruction may have been missed.", "The remaining notes are on the crystal's structure and ground state.", "The gap of a halide in r²SCAN is typically 25 to 35% too narrow, by our tests."], "caution": "Some of these results are doubtful; see the notes after them.", "values": {"mean_surface_energy_J_per_m2": 0.53, "ionisation_energy_eV": [8.72, 9.17], "electron_affinity_eV": [0.57, 1.02], "ionisation_energy_hse06_eV": [9.85, 10.31], "electron_affinity_hse06_eV": [0.4, 0.86], "filled_surface_states_above_valence_top_eV": 0.99, "empty_surface_states_below_conduction_bottom_eV": 0.28, "mean_tensile_surface_stress_averaged_over_directions_N_per_m": 0.6, "outer_atoms_move_out_from_slab_middle_A": [{"F": -0.03}, {"F": -0.33}]}, "structure": {"cell": {"a": 7.026, "c": 18.229}, "sites": [["Cs", "6c", 0, 0, 0.3785], ["Na", "3a", 0, 0, 0], ["Al", "9d", 0.5, 0, 0.5], ["F", "18h", 0.1251, 0.8749, 0.173], ["F", "18h", 0.1545, 0.8455, 0.9295]], "relaxed_in": "r²SCAN", "starting_structure": "a measured one from the Crystallography Open Database", "slab": {"atoms": 72, "thickness_A": 20.2, "surface_cell": {"a": 7.03, "b": 7.31, "gamma": 90.0}}}, "ground_state": {"method": "r²SCAN", "program": "dft", "energy_above_hull_meV_per_atom": 0, "magnetic_order": "none"}, "notes_on_the_results": {"notes": ["The lowest of the face's empty states lies only 0.85 eV under the lower of the two vacuum levels. If it's on that side, it may reach well outside the face.", "The gap is wider than any in our tests, so the band edges may be off by more than in those.", "Another cut of this face gives 0.58 J/m², as the mean of its two sides."]}, "run_times": {"this_property": ["The learned potential PET-OMat, first guess at the structure, which DFT may not use (18 atoms): 9 s on 4 vCPUs (AMD EPYC).", "The learned potential PET-OMat, screening and relaxations of candidate slabs, 4 runs (at most 128 atoms): from 3.3 min (1 face) to 12 min (12 faces) on 16 vCPUs (AMD EPYC), summing to 25 min.", "r²SCAN relaxation in a fixed cell, 8 runs (cell with vacuum): from 45 s (54 atoms, 9 k-points, 12 steps) to 82 s (90 atoms, 6 k-points, 9 steps) on 16 vCPUs (AMD EPYC), summing to 7.5 min.", "r²SCAN single point, 18 runs: from 14 s (54 atoms, 4 k-points, cell with vacuum) to 5.4 min (108 atoms, 40 k-points, cell with vacuum) on 16 vCPUs (AMD EPYC), summing to 16 min.", "r²SCAN single point, 7 runs: from 10 s (18 atoms, 42 k-points) to 36 s (72 atoms, 2 k-points, cell with vacuum) on 4 vCPUs (AMD EPYC), summing to 2.4 min.", "r²SCAN single point with band energies, 4 runs (cell with vacuum): from 54 s (72 atoms, 9 k-points, bands at 16 k-points) to 87 s (90 atoms, 6 k-points, bands at 14 k-points) on 16 vCPUs (AMD EPYC), summing to 5.0 min.", "r²SCAN single point with band energies, 2 runs (18 atoms, bands at 1 k-point): 6 s (25 k-points) and 7 s (3×3×3 k-mesh) on 4 vCPUs (AMD EPYC).", "HSE06 single point with band energies (18 atoms, 25 k-points, bands at 2 k-points): 14 s on 16 vCPUs (AMD EPYC).", "HSE06 single point, 3 runs (cell with vacuum): from 37 s (72 atoms, 2 k-points) to 53 s (54 atoms, 4 k-points) on 16 vCPUs (AMD EPYC), summing to 2.2 min.", "Together these used 15 vCPU-hours.", "These runs were for 6 cuts of its faces together."]}}